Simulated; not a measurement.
{"formula": "Rb2CuVI6", "space_group": "C2", "property": "Bader charges", "method": {"name": "r²SCAN+U+rVV10 (U = 1 eV on V), with Bader's analysis of the density", "program": "our DFT code", "known_error": "In our tests on over 100 crystals, our DFT code's and VASP's mean charges of an element differed by 0.01 e in the median, and by about 0.3 e at most, in perchlorates, where our DFT code's match a calculation with all the electrons."}, "notes": ["Sites are numbered by element in the order of the structure's list, and are given only where an element's atoms differ by 0.05 e or more.", "A Bader charge is not an oxidation state: in a salt it's usually smaller, and in an alloy it also counts how the atoms share the space.", "Our own script averages the atoms' charges, and gives any maximum of the density on a bond between two like atoms of a non-metal or metalloid to those atoms.", "The values leave out spin–orbit coupling.", "The remaining notes are on the crystal's structure and ground state.", "r²SCAN binds monovalent Cu in halides too weakly against divalent Cu and the metal, by 0.3 to 0.5 eV for each Cu atom in our tests against measurement. So it makes the real CuCl, CuBr and CuI unstable, and halides with less Cu too stable.", "In our tests on five chlorides and bromides, the gap in r²SCAN with a U was up to 1.5 eV too narrow.", "With spin–orbit coupling a gap in r²SCAN+U+rVV10 is usually too narrow, so it needn't be nearer the real one than the gap without.", "r²SCAN+U+rVV10 can choose the wrong magnetic order, or give one to a crystal that really has none."], "caution": "The crystal's structure or ground state is in some doubt; see the notes after the results.", "values": {"mean_charges_e": {"Rb": 0.85, "Cu": 0.41, "V": 1.41, "I": -0.58}, "charges_of_unlike_sites_e": {"I1": -0.61, "I2": -0.6, "I3": -0.54}, "mean_basin_volumes_Å3": {"Rb": 30.4, "Cu": 16.4, "V": 12.0, "I": 45.6}}, "structure": {"cell": {"a": 12.877, "b": 8.519, "c": 8.64, "beta": 130.08}, "sites": [["Rb", "4c", 0.2491, 0, 0.7725], ["Cu", "2a", 0, 0.1355, 0], ["V", "2b", 0, 0.509, 0.5], ["I", "4c", 0.0366, 0.726, 0.3126], ["I", "4c", 0.0377, 0.2583, 0.3077], ["I", "4c", 0.2237, 0.9725, 0.1717]], "relaxed_in": "r²SCAN+U+rVV10 (U = 1 eV on V)", "starting_structure": "a calculated one from the Alexandria database"}, "ground_state": {"method": "r²SCAN+U+rVV10", "program": "our DFT code", "energy_above_hull_meV_per_atom": 52, "magnetic_order": "ferromagnetic", "kind_of_order_is_decided_in_this_method": false}, "notes_on_the_results": {"notes": ["The remaining notes are on the crystal's structure and ground state.", "The magnetic order is undecided, since the lowest states are too close to rank with confidence.", "The gap depends on the order: in r²SCAN+U+rVV10 and on the same k-points, another state, with opposed spins and no net moment, has a gap that is 0.08 eV wider."]}, "run_times": {"this_property": ["Our DFT code, r²SCAN+U+rVV10 single point with Bader charges (10 atoms, 128 k-points, spin-polarised): 91 s on 16 vCPUs (Intel Xeon)."]}}